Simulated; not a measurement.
{"formula": "ScNbGa", "space_group": "P4/nmm", "property": "Bader charges", "method": {"name": "r²SCAN, with Bader's analysis of the density", "program": "our DFT code", "known_error": "In our tests on over 100 crystals, our DFT code's and VASP's mean charges of an element differed by 0.01 e in the median, and by about 0.3 e at most, in perchlorates, where our DFT code's match a calculation with all the electrons."}, "notes": ["A Bader charge is not an oxidation state: in a salt it's usually smaller, and in an alloy it also counts how the atoms share the space.", "Our own script averages the atoms' charges, and gives any maximum of the density on a bond between two like atoms of a non-metal or metalloid to those atoms.", "Electrons between the atoms, as in an electride, count as an atom's unless the density has a maximum there."], "values": {"mean_charges_e": {"Sc": 1.53, "Nb": 0.15, "Ga": -1.68}, "mean_basin_volumes_Å3": {"Sc": 12.4, "Nb": 18.7, "Ga": 27.0}}, "structure": {"origin_choice": 2, "cell": {"a": 3.92, "c": 7.566}, "sites": [["Sc", "2c", 0.25, 0.25, 0.3437], ["Nb", "2a", 0.75, 0.25, 0], ["Ga", "2c", 0.25, 0.25, 0.7326]], "relaxed_in": "r²SCAN", "starting_structure": "a calculated one from the Open Quantum Materials Database"}, "ground_state": {"method": "r²SCAN", "program": "our DFT code", "energy_above_hull_meV_per_atom": 0, "magnetic_order": "none"}, "run_times": {"this_property": ["Our DFT code, r²SCAN single point with Bader charges (6 atoms, 810 k-points): 18 s on 4 vCPUs (AMD EPYC)."]}}